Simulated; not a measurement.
{"formula": "La2AgZn", "space_group": "Pmm2", "property": "Bader charges", "method": {"name": "r²SCAN, with Bader's analysis of the density", "program": "our DFT code", "known_error": "In our tests on over 100 crystals, our DFT code's and VASP's mean charges of an element differed by 0.01 e in the median, and by about 0.3 e at most, in perchlorates, where our DFT code's match a calculation with all the electrons."}, "notes": ["A Bader charge is not an oxidation state: in a salt it's usually smaller, and in an alloy it also counts how the atoms share the space.", "Our own script averages the atoms' charges, and gives any maximum of the density on a bond between two like atoms of a non-metal or metalloid to those atoms.", "Electrons between the atoms, as in an electride, count as an atom's unless the density has a maximum there."], "structure": {"cell": {"a": 3.762, "b": 5.089, "c": 5.52}, "sites": [["La", "1a", 0, 0, 0], ["La", "1b", 0, 0.5, 0.4185], ["Ag", "1c", 0.5, 0, 0.5371], ["Zn", "1d", 0.5, 0.5, 0.8932]], "relaxed_in": "r²SCAN", "starting_structure": "a calculated one from the Alexandria database"}, "values": {"mean_charges_e": {"La": 1.16, "Ag": -1.27, "Zn": -1.06}, "mean_basin_volumes_Å3": {"La": 25.1, "Ag": 29.0, "Zn": 26.4}}, "ground_state": {"method": "r²SCAN", "program": "our DFT code", "energy_above_hull_meV_per_atom": 7, "magnetic_order": "none"}, "run_times": {"this_property": ["Our DFT code, r²SCAN single point with Bader charges (4 atoms, 1,980 k-points): 37 s on 4 vCPUs (AMD EPYC)."]}}